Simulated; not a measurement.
{"formula": "Ca2Mg5Si8O22(OH)2", "space_group": "C2/m", "property": "the electronic and static permittivities, Born charges and optical vibrations at Γ", "method": {"name": "the dielectric response, starting from the crystal as relaxed in r²SCAN+D3", "program": "our DFT code", "run_in": "r²SCAN+D3", "as_run": ["Our DFT code calculated the response to a field and the vibrations at Γ by perturbation theory in r²SCAN+D3, for the relaxed crystal."], "by_quantity": ["birefringence: r²SCAN+D3, of the electrons alone, at long wavelengths; in size", "refractive index: r²SCAN+D3, of the electrons alone, at long wavelengths"], "in_general": "Perturbation theory gives the electronic permittivity and, except in most magnets, the Born charges. Where it can't take the ground state's functional, another stands in. Harmonic vibrations give the ions' part. Against measurements, r²SCAN's electronic permittivity was typically 5% off (HSE06's 2%), at worst 31% high or 66% low, and the top frequency 3%. Across 120 crystals, r²SCAN's static permittivity was typically 4% off below 20, and 21% above. Our DFT code gives the electrons' response and force constants. A repeat uses VASP. Our own scripts take slopes where runs give only forces or Berry phases, impose symmetry and sum rules, find the modes, and apply Gonze and Lee's formulas."}, "notes": ["Our DFT code calculated the response to a field and the vibrations at Γ by perturbation theory in r²SCAN+D3, for the relaxed crystal."], "structure": {"cell": {"a": 9.779, "b": 17.969, "c": 5.26, "beta": 104.87}, "sites": [["Ca", "4g", 0, 0.2776, 0], ["Mg", "2c", 0, 0, 0.5], ["Mg", "4g", 0, 0.0875, 0], ["Mg", "4h", 0, 0.1758, 0.5], ["H", "4i", 0.213, 0, 0.2676], ["Si", "8j", 0.2111, 0.3284, 0.6947], ["Si", "8j", 0.2181, 0.4159, 0.2019], ["O", "4i", 0.1115, 0, 0.2165], ["O", "4i", 0.3403, 0, 0.7894], ["O", "8j", 0.1123, 0.0857, 0.7181], ["O", "8j", 0.1183, 0.171, 0.2245], ["O", "8j", 0.1352, 0.2509, 0.7096], ["O", "8j", 0.1516, 0.3643, 0.3966], ["O", "8j", 0.1545, 0.3821, 0.9069]], "relaxed_in": "r²SCAN+D3", "starting_structure": "a measured one from the Crystallography Open Database"}, "values": {"electronic_permittivity": 2.64, "static_permittivity": 6.5, "refractive_index": 1.625, "birefringence": 0.03, "lowest_optical_vibration_at_Γ_in_cm⁻¹": 89, "highest_vibration_at_Γ_without_the_longitudinal_shift_in_cm⁻¹": 3840, "highest_vibration_at_Γ_with_the_longitudinal_shift_in_cm⁻¹": 3840}, "notes_on_the_results": {"notes": ["Electronic permittivity ε∞, with the ions held: 2.64 along b, and from 2.59 to 2.69 in the plane of a and c, with a mean of 2.64. Well below the gap and above the vibrations, the mean gives a refractive index of 1.625, and the birefringence is 0.030.", "Born charges in e, as means over directions, with their range over an element's sites: Ca +2.40, Mg +2.03 to +2.09, H +0.38, Si +3.13 to +3.25, O −1.78 to −1.37.", "Static permittivity, with the ions free and the cell held: 6.24 along b, and from 6.04 to 7.18 in the plane of a and c, with a mean of 6.49. Of the 3.85 that the ions add to the mean, 0.67 comes from the vibration at 455 cm⁻¹ (kinetic energy 67% O, 19% Si and 12% Mg), 0.54 from that at 142 cm⁻¹ (74% Ca and 18% O) and 0.46 from that at 462 cm⁻¹ (65% O, 21% Si and 13% Mg). The polar vibrations' mean frequency, weighted by what each adds and taken over inverse squares, is 276 cm⁻¹.", "Optical vibrations at Γ, without the longitudinal shift, run from 89 to 3840 cm⁻¹, and number 120. The lowest one's kinetic energy is 44% O, 30% Si and 24% Ca, and the highest one's 94% H. With the field that a long polar wave brings, the highest frequency in any direction is 3840 cm⁻¹."]}, "run_times": {"this_calculation": ["Our DFT code, r²SCAN+D3 DFPT Γ-point phonons, permittivity and Born charges with their ground state (41 atoms, 24 k-points, further k-points of its own for the field's response): 2.4 min on 16 vCPUs (Intel Xeon)."]}}